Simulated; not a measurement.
{"formula": "IrP2", "space_group": "P2_1/c", "property": "surface energy and band edges", "of": {"face": "(0 0 1)", "termination": "P, with P at 0.32 Å and Ir at 0.43 Å beneath it as cut"}, "method": {"name": "r²SCAN on a slab, with HSE06 for the band edges that are marked so", "program": "dft", "known_error": "In our tests on ten faces, ionisation energies were on average 0.4 eV off in HSE06 and 0.8 in r²SCAN, and up to 1.1 and 1.7 too low (MgO), and seven faces' affinities 0.3 and 0.4 eV off on average, and up to 0.9 and 1.2; the surface energy is untested."}, "notes": ["The band edges given are the crystal's own.", "The surface stress is rough: in our test on one face of a metal, it went from 0.8 to 1.9 N/m with the mesh and the thickness.", "The cut breaks 11.9 Ir–P (2.33 to 2.42 Å) and 3.0 Ir–Ir (2.87 Å) bonds per nm², for the two new faces together.", "The slab is bare and stoichiometric. A learned potential (PET-OMat) chose its cut and starting positions, from which r²SCAN relaxed it, with its middle held. A reconstruction may have been missed.", "The values leave out spin–orbit coupling."], "caution": "Some of these results are doubtful; see the notes after them.", "structure": {"cell": {"a": 5.771, "b": 5.806, "c": 5.87, "beta": 111.32}, "sites": [["Ir", "4e", 0.2278, 0.0011, 0.2085], ["P", "4e", 0.1654, 0.1235, 0.8119], ["P", "4e", 0.3422, 0.6183, 0.1298]], "relaxed_in": "r²SCAN", "starting_structure": "a calculated one from the Materials Project", "slab": {"atoms": 36, "thickness_A": 16.4, "surface_cell": {"a": 5.77, "b": 5.81, "gamma": 90.0}}}, "values": {"surface_energy_J_per_m2": 1.56, "ionisation_energy_eV": 5.41, "electron_affinity_eV": 4.67, "ionisation_energy_hse06_eV": 5.59, "electron_affinity_hse06_eV": 4.42, "work_function_eV": 4.96, "gap_at_face_eV": 0.0, "tensile_surface_stress_averaged_over_directions_N_per_m": -1.0, "outer_atoms_move_out_from_slab_middle_A": {"P": -0.3}}, "ground_state": {"method": "r²SCAN", "program": "dft", "energy_above_hull_meV_per_atom": 0, "magnetic_order": "none"}, "notes_on_the_results": {"notes": ["The face has states of its own at the Fermi level. Moments or a larger reconstruction could open a gap and lower the energy.", "The band edges in HSE06 rest on its gap for the crystal, of 1.17 eV. In our tests on eight semiconductors of Ru or Ir, HSE06's gaps were 0.3 eV wider than measured on average, and r²SCAN's were the nearer in six.", "HSE06 was run on a mesh that is coarse for a slab with no gap, so its band edges are less sure.", "The remaining notes are on the crystal's structure and ground state.", "At its size, the gap in r²SCAN is typically 20 to 40% too narrow, by our tests, and can be under half the real one."]}, "run_times": {"this_property": ["The learned potential PET-OMat, first guess at the structure, which DFT may not use (12 atoms): 9 s on 4 vCPUs (Intel Xeon).", "The learned potential PET-OMat, screening and relaxations of candidate slabs, 3 runs (at most 128 atoms): from 36 s (1 face) to 3.1 min (14 faces) on 16 vCPUs (Intel Xeon), summing to 4.3 min.", "r²SCAN relaxation in a fixed cell, 7 runs (cell with vacuum): from 14 s (24 atoms, 16 k-points, 7 steps) to 48 s (36 atoms, 49 k-points, 5 steps) on 16 vCPUs (AMD EPYC), summing to 3.3 min.", "r²SCAN single point, 6 runs: from 13 s (12 atoms, 175 k-points) to 46 s (24 atoms, 25 k-points, cell with vacuum) on 4 vCPUs (AMD EPYC), summing to 2.2 min.", "r²SCAN single point, 6 runs: from 12 s (24 atoms, 16 k-points, cell with vacuum) to 76 s (36 atoms, 100 k-points, cell with vacuum) on 16 vCPUs (AMD EPYC), summing to 3.2 min.", "r²SCAN single point with band energies, 2 runs (36 atoms, 25 k-points, cell with vacuum): 37 s (bands at 28 k-points) and 83 s (bands at 38 k-points) on 16 vCPUs (AMD EPYC).", "r²SCAN single point with band energies, 2 runs (12 atoms, bands at 1 k-point): 9 s (80 k-points) and 10 s (96 k-points) on 4 vCPUs (AMD EPYC).", "HSE06 single point with band energies (12 atoms, 80 k-points, bands at 5 k-points): 36 s on 16 vCPUs (AMD EPYC).", "HSE06 single point, 3 runs (24 atoms, cell with vacuum): from 3.3 min (9 k-points) to 13 min (16 k-points) on 16 vCPUs (AMD EPYC), summing to 19 min.", "Together these used 8.9 vCPU-hours.", "These runs were for 3 cuts of its faces together."]}}